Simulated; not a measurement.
{"formula": "MnPt3Ge", "space_group": "P-1", "property": "relaxed structure and formation energy", "method": {"name": "r²SCAN", "program": "our DFT code", "known_error": "On magnetic metals in our tests, it missed measured formation enthalpies by 0.08 eV per atom and volumes by 2% on average. Its competing phases and elements may have used any of our builds. Put on one zero, their energies agreed within 0.13 meV per atom in nine of ten, but about one magnetic run in fifty ended in another state."}, "notes": ["A learned potential took the relaxation's first steps, and DFT finished it. No distortion of lower symmetry was looked for, except any that an order of spins or orbitals brings, so the crystal may be unstable against one.", "The values with spin–orbit coupling rest on a further run, with no atom moved and the spins started along c. All the others leave it out. In our tests on six compounds, our DFT code and VASP differed by 0.01 eV per atom on average in the coupling's effect on the formation energy.", "The hull is built from a list of measured and predicted phases of these elements, in the same method. Most of those were relaxed by a learned potential and then loosely by DFT, which in a few left the potential's cell as it was.", "In our tests the cohesive energies of 22 transition metals missed by 0.4 eV per atom on average, and a compound carries its elements' errors in proportion.", "The states at the Fermi level are averaged over about 0.1 eV.", "A label such as Pt1 counts that element's sites, in the structure's order.", "The formation energy is relative to antiferromagnetic δ-Mn (lower in r²SCAN than its usual form), fcc Pt and diamond Ge.", "Our list of phases has no other structure of this formula, so none was compared.", "r²SCAN can give a metal moments that are too large, or that the real one lacks, and can choose the wrong order."], "values": {"formation_energy_eV_per_atom": -0.464, "energy_above_hull_meV_per_atom": 97, "cohesive_energy_eV_per_atom": 5.29, "band_gap_eV": 0.0, "states_at_fermi_level_per_eV_per_atom": 0.28, "unenhanced_sommerfeld_coefficient_mJ_per_K2_per_mol_of_atoms": 0.66, "density_g_per_cm3": 15.44, "volume_Å3_per_atom": 15.33, "magnetic_order": "antiferromagnetic", "kind_of_order_is_decided_in_this_method": true, "net_moment_μB_per_formula_unit": 0.0, "formation_energy_with_spin_orbit_eV_per_atom": -0.427, "band_gap_with_spin_orbit_eV": 0.0, "states_at_fermi_level_with_spin_orbit_per_eV_per_atom": 0.3, "dimensions_of_bonding": 3, "is_polar": false, "nearest_neighbours_Å": {"Pt–Ge": 2.5, "Mn–Pt": 2.71}, "neighbours": {"Mn": "9 Pt (8 at 2.71 to 2.77 and 1 at 3.16 Å), 3 Ge (1 at 2.84, 1 at 2.89 and 1 at 3.28 Å) and 1 Mn at 3.30 Å", "Pt1": "2 Ge at 2.50 and 2.57 Å, 3 Mn (1 at 2.73, 1 at 2.75 and 1 at 3.16 Å) and 7 Pt at 2.82 to 2.94 Å [cuboctahedron]", "Pt2": "2 Ge at 2.56 Å, 4 Mn (1 at 2.74, 2 at 2.76 and 1 at 2.77 Å) and 5 Pt (2 at 2.83, 2 at 2.91 and 1 at 3.03 Å)", "Pt3": "3 Ge (1 at 2.50, 1 at 2.54 and 1 at 2.71 Å), 2 Mn at 2.71 and 2.76 Å and 7 Pt at 2.82 to 2.96 Å [cuboctahedron]", "Ge": "7 Pt at 2.50 to 2.71 Å and 3 Mn (1 at 2.84, 1 at 2.89 and 1 at 3.28 Å)"}, "lowest_mixture_of_other_formulas": [{"formula": "Pt2Ge", "space_group": "I4/mmm", "share_of_atoms": 0.6, "formation_energy_eV_per_atom": -0.428, "structure_is_by_analogy": true}, {"formula": "MnPt", "space_group": "P4/mmm", "share_of_atoms": 0.4, "formation_energy_eV_per_atom": -0.76, "structure_is_from": "the Materials Project"}], "energy_above_that_mixture_meV_per_atom": 97}, "structure": {"cell": {"a": 4.684, "b": 4.671, "c": 7.537, "alpha": 80.95, "beta": 76.14, "gamma": 74.28}, "sites": [["Mn", "2i", 0.106, 0.3005, 0.1845], ["Pt", "2i", 0.0369, 0.7658, 0.3815], ["Pt", "2i", 0.296, 0.7973, 0.0014], ["Pt", "2i", 0.4553, 0.7275, 0.6215], ["Ge", "2i", 0.4094, 0.2125, 0.7509]], "relaxed_in": "r²SCAN", "before_relaxation": {"source": "a calculated one from the Alexandria database", "space_group": "P-1", "cell": {"a": 4.662, "b": 4.67, "c": 7.625, "alpha": 81.9, "beta": 75.62, "gamma": 74.7}, "sites": [["Mn", "2i", 0.1144, 0.2914, 0.1891], ["Pt", "2i", 0.0414, 0.7645, 0.3846], ["Pt", "2i", 0.2887, 0.7894, 0.0012], ["Pt", "2i", 0.4537, 0.7322, 0.6207], ["Ge", "2i", 0.3895, 0.2248, 0.7653]]}}, "notes_on_the_results": {"notes": ["Its electrons could fill whole bands, but these overlap the next by at least 1.19 eV."]}, "run_times": {"relaxation_and_ground_state": ["The learned potential PET-OMat, first guess at the structure, which DFT may not use (10 atoms): 15 s on 4 vCPUs (AMD EPYC).", "Our DFT code, r²SCAN single point (10 atoms, 75 k-points, spin-polarised): 32 s on 4 vCPUs (Intel Xeon).", "Our DFT code, r²SCAN single point, 20 runs (spin-polarised): from 12 s (10 atoms, 224 k-points, light settings) to 74 s (20 atoms, 128 k-points, light settings) on 16 vCPUs, summing to 13 min.", "Our DFT code, r²SCAN relaxation, 4 runs (spin-polarised): from 34 s (10 atoms, 660 k-points, 4 steps) to 3.9 min (20 atoms, 330 k-points, 4 steps) on 16 vCPUs, summing to 6.7 min.", "Our DFT code, r²SCAN single point with band energies (20 atoms, 330 k-points, bands at 426 k-points, spin-polarised): 2.1 min on 16 vCPUs (AMD EPYC).", "Our DFT code, r²SCAN single point with density of states (20 atoms, 72 k-points, 576-point k-mesh for the density of states, spin-polarised): 50 s on 16 vCPUs (AMD EPYC).", "Our DFT code, r²SCAN+SOC single point with density of states (20 atoms, 72 k-points, 576-point k-mesh for the density of states): 7.8 min on 16 vCPUs (Intel Xeon).", "Together these used 8.1 vCPU-hours."]}}